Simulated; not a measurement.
{"material": "amorphous ZnGa₂O₄", "nominal_atomic_percent": {"Ga": 28.57, "O": 57.14, "Zn": 14.29}, "how_its_cells_were_made": "The learned potential PET-MAD-S 1.6 cooled 6 melts of about 98 atoms (starting temperature 2900 to 3300 K) at 63 to 73 K/ps, with its pressure corrected to DFT's, to 45% of their starting temperature, and then to 300 K in a few ps. VASP, in r²SCAN+rVV10 without spin, then relaxed each glass's atoms and volume at 0 K. Springs kept the hot anions from pairing. So fast a quench leaves more disorder than a real glass has, and the composition may really crystallise or unmix.", "cells": 6, "density": {"method": "The volume that VASP's r²SCAN+rVV10 gave after the learned potential's quench.", "known_error": "It was 4% from the measured density (root mean square) in 45 oxide glasses and dense films.", "g_per_cm3": 5.3}, "thermal_conductivity": {"method": "Calculated by the harmonic theory of Allen and Feldman, in r²SCAN+rVV10 without spin, by our plane-wave PAW DFT code. That relaxed each cell's atoms again at its volume, to 0.003 eV/Å, and found its force constants by perturbation theory, at 500 eV and Γ. They were interpolated to 4×4×4 wavevectors, with the long-ranged forces of the Born charges. A mode's diffusivity sums its couplings to the others by the heat flux, and we gave that sum's delta function a Gaussian's standard deviation of 1 to 1.1 meV, which is four spacings of the lower half of the modes. The modes have Bose–Einstein statistics, and the structure is frozen at every temperature. Anharmonicity, the long free paths of sound waves, any electrons' heat and a film's interfaces are left out.", "known_error": "It usually reads low, and it failed its check on films. For about 55 bulk oxide glasses at room temperature, it gave a median 0.8 of the measured value, and 0.65 to 1.1 for eight in ten. About a quarter of those were measured as diffusivities, which we multiplied by our own heat capacities. For 19 oxide and nitride films the median was 0.8 too, but that range was 0.5 to 1.6, and it predicted the changes between one laboratory's films no better than assuming none. In–Zn and In–Ga–Zn oxides read 0.45 to 0.75, and no oxide of Hf or Zr could be checked. Other temperatures are nearly unchecked, and the cold values can be much lower still, as Si₃N₄'s was at 100 K.", "numerical_tests": "In tests on three to fourteen oxide cells each, other k-points, a higher cutoff or HSE06 moved the value at 300 K by under 2%. Twice the atoms moved Al₂O₃'s by 2%, and SiO₂'s by −1 ± 8%. VASP's force constants, with our own sum, agreed within 3% in two cells.", "at_300_k_w_per_m_k": 0.828, "its_standard_error_over_the_cells": 0.01, "by_cell_at_300_k_w_per_m_k": {"1": 0.795, "2": 0.811, "3": 0.823, "4": 0.863, "5": 0.828, "6": 0.846}, "thermal_diffusivity_at_300_k_mm2_per_s": 0.317, "by_temperature_w_per_m_k": {"100 K": 0.48, "150 K": 0.625, "200 K": 0.719, "250 K": 0.783, "300 K": 0.828, "400 K": 0.883, "500 K": 0.913, "600 K": 0.931}}, "minimum_thermal_conductivity": {"method": "Cahill and Pohl's formula, for comparison, with the speeds of sound from Voigt's averages of VASP's r²SCAN+rVV10 elastic constants. For those a learned potential proposed how the ions follow a strain.", "known_error": "For about 75 oxides and nitrides, the value at 300 K was a median 1.0 times the measured one, and 0.7 to 1.6 for eight in ten. Such cells' Young's moduli average about a fifth under the measured ones, so the speeds are probably a tenth low.", "longitudinal_and_transverse_speeds_km_per_s": [5.24, 2.74], "at_300_k_w_per_m_k": 1.0, "at_high_temperature_w_per_m_k": 1.1}, "thermodynamics": {"method": "Our harmonic sums over the same r²SCAN+rVV10 modes of our DFT code, at constant volume.", "known_error": "They weren't checked against measurements. They leave out anharmonicity, expansion, the glass transition and the configurational entropy.", "heat_capacity_j_per_g_k": {"100 K": 0.217, "150 K": 0.316, "200 K": 0.392, "250 K": 0.45, "300 K": 0.492, "400 K": 0.548, "500 K": 0.58, "600 K": 0.599}, "vibrational_entropy_at_300_k_j_per_k_and_mole_of_atoms": 20.6, "zero_point_energy_mev_per_atom": 67.4}, "vibrations": {"method": "Our sums over the same harmonic r²SCAN+rVV10 modes and Allen–Feldman diffusivities of our DFT code, with the cells pooled. A participation ratio is 1 where all atoms share a mode's energy equally.", "known_error": "They weren't checked against measurements. In four cells of various glasses, VASP's wavenumbers agreed within about 5 cm⁻¹ (root mean square). So small a cell describes the lowest band poorly, and overstates a localised mode's participation ratio.", "columns": ["per cent of the modes", "their mean diffusivity in mm²/s", "per cent of the conductivity at 300 K", "their mean participation ratio at Γ", "per cent of the infrared intensity at Γ, by the Born charges of every cell"], "by_wavenumber_per_cm": {"0 to 50": [1.3, 1.017, 5.7, 0.19, 0.1], "50 to 100": [8.2, 0.482, 16.3, 0.31, 1.0], "100 to 150": [11.7, 0.432, 20.3, 0.36, 2.0], "150 to 200": [10.4, 0.394, 16.0, 0.42, 3.3], "200 to 250": [8.8, 0.348, 11.5, 0.43, 5.9], "250 to 300": [7.9, 0.292, 8.3, 0.42, 5.7], "300 to 350": [7.0, 0.22, 5.3, 0.38, 6.0], "350 to 400": [5.5, 0.173, 3.0, 0.28, 7.1], "400 to 450": [3.8, 0.142, 1.6, 0.18, 8.6], "450 to 500": [4.3, 0.165, 2.0, 0.18, 12.0], "500 to 550": [5.1, 0.179, 2.3, 0.19, 12.8], "550 to 600": [5.7, 0.176, 2.3, 0.2, 10.2], "600 to 650": [5.6, 0.172, 2.0, 0.19, 11.4], "650 to 700": [5.3, 0.178, 1.8, 0.18, 6.3], "700 to 750": [4.9, 0.157, 1.3, 0.17, 4.5], "750 to 800": [3.3, 0.08, 0.4, 0.08, 2.2], "800 to 850": [1.0, 0.033, 0.0, 0.03, 0.9], "850 to 900": [0.2, 0.002, 0.0, 0.02, 0.1]}}, "dielectric_response": {"method": "Perturbation theory in r²SCAN+rVV10 by our DFT code, on a shifted 2×2×2 mesh, with the ions' part from the harmonic modes at Γ. One soft mode can dominate that part in a cell, so these are medians over every cell.", "known_error": "These weren't themselves checked against measurements. In 356 oxide cells both constants were a median 2% above those of a method in VASP, whose static constant erred by about 25% against measured oxides. That one was 1.6 to 1.8 times too high for five of nine films with much La or Zr, and only 0.4 to 0.6 of the four highest measured constants, those of Nb₂O₅, SrTa₂O₆, LaLuO₃ and a bismuth borate.", "electronic_dielectric_constant": 3.69, "static_dielectric_constant": 11.7, "mean_born_charges_e": {"Ga": 2.89, "O": -1.98, "Zn": 2.12}}, "run_times": ["r²SCAN+rVV10 relaxation, perturbation theory with a field and Allen–Feldman sums in our DFT code, 6 runs (98 atoms): 554 to 633 s each on 16 vCPUs (AMD EPYC)."]}